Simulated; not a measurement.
{"formula": "YAgZnAl", "space_group": "F-43m", "property": "relaxed structure and formation energy", "method": {"name": "r²SCAN", "program": "dft", "known_error": "On alloys and other crystals with few anions or none in our tests, it missed measured formation enthalpies by 0.05 eV per atom and volumes by 1.5% on average. Its competing phases and elements may have used any of our builds. Put on one zero, their energies agreed within 0.13 meV per atom in nine of ten, but about one magnetic run in fifty ended in another state."}, "notes": ["A learned potential took the relaxation's first steps, and DFT finished it. No distortion of lower symmetry was looked for, except any that an order of spins or orbitals brings, so the crystal may be unstable against one.", "The hull is built from a list of measured and predicted phases of these elements, in the same method. Most of those were relaxed by a learned potential and then loosely by DFT, which in a few left the potential's cell as it was.", "In our tests the cohesive energies of 22 transition metals missed by 0.4 eV per atom on average, and a compound carries its elements' errors in proportion.", "The states at the Fermi level are averaged over about 0.1 eV.", "The formation energy is relative to hcp Y (ferromagnetic in r²SCAN, unlike the real metal; the moments lower that metal by about 40 meV per Y atom), fcc Ag, hcp Zn and fcc Al.", "Our list of phases has no other structure of this formula, so none was compared."], "structure": {"cell": {"a": 6.707}, "sites": [["Y", "4a", 0, 0, 0], ["Ag", "4c", 0.25, 0.25, 0.25], ["Zn", "4d", 0.75, 0.75, 0.75], ["Al", "4b", 0.5, 0.5, 0.5]], "relaxed_in": "r²SCAN", "before_relaxation": {"source": "a calculated one from the Alexandria database", "space_group": "F-43m", "cell": {"a": 6.754}, "sites": [["Y", "4a", 0, 0, 0], ["Ag", "4c", 0.25, 0.25, 0.25], ["Zn", "4d", 0.75, 0.75, 0.75], ["Al", "4b", 0.5, 0.5, 0.5]]}}, "values": {"formation_energy_eV_per_atom": -0.351, "energy_above_hull_meV_per_atom": 83, "cohesive_energy_eV_per_atom": 3.36, "band_gap_eV": 0.0, "states_at_fermi_level_per_eV_per_atom": 0.26, "unenhanced_sommerfeld_coefficient_mJ_per_K2_per_mol_of_atoms": 0.61, "density_g_per_cm3": 6.37, "volume_Å3_per_atom": 18.85, "magnetic_order": "none", "dimensions_of_bonding": 3, "is_polar": false, "nearest_neighbours_Å": {"Ag–Al": 2.9, "Y–Ag": 2.9, "Y–Zn": 2.9}, "neighbours": {"Y": "4 Zn at 2.90 Å, 4 Ag at 2.90 Å and 6 Al at 3.35 Å", "Ag": "4 Y at 2.90 Å, 4 Al at 2.90 Å and 6 Zn at 3.35 Å", "Zn": "4 Y at 2.90 Å, 4 Al at 2.90 Å and 6 Ag at 3.35 Å", "Al": "4 Ag at 2.90 Å, 4 Zn at 2.90 Å and 6 Y at 3.35 Å"}, "lowest_mixture_of_other_formulas": [{"formula": "Y2Ag4Al3", "space_group": "C2/m", "share_of_atoms": 0.562, "formation_energy_eV_per_atom": -0.415, "structure_is_from": "our own calculations"}, {"formula": "YZn2", "space_group": "Imma", "share_of_atoms": 0.281, "formation_energy_eV_per_atom": -0.453, "structure_is_by_analogy": true}, {"formula": "YZn2Al2", "space_group": "I4/mmm", "share_of_atoms": 0.156, "formation_energy_eV_per_atom": -0.467, "structure_is_by_analogy": true}], "energy_above_that_mixture_meV_per_atom": 83}, "notes_on_the_results": {"notes": ["No lower state came from starting with parallel spins."]}, "run_times": {"relaxation_and_ground_state": ["The learned potential PET-MAD, first guess at the structure, which DFT may not use (4 atoms): 12 s on 4 vCPUs (AMD EPYC).", "r²SCAN single point, 4 runs (4 atoms): from 4 s (432 k-points, light settings) to 8 s (432 k-points, spin-polarised, light settings) on 4 vCPUs (AMD EPYC), summing to 26 s.", "r²SCAN relaxation, 2 runs (4 atoms, 4 steps): 7 s (8×8×8 k-mesh) and 11 s (14×14×14 k-mesh) on 4 vCPUs (AMD EPYC).", "r²SCAN single point with band energies (4 atoms, 9×9×9 k-mesh, bands at 108 k-points): 9 s on 4 vCPUs (AMD EPYC).", "Together these used 4.3 vCPU-minutes."]}}